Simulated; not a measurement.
{"material": "amorphous Si₇₃La₂₇ oxynitride with 38% N", "family": "silicate, aluminate and oxynitride glasses", "design": {"Al": 0, "Mg": 0, "Sr": 0, "La": 27, "Y": 0, "Sc": 0, "Ta": 0, "Ti": 0, "nitrogen": 38}, "nominal_atomic_percent": {"Si": 28.43, "La": 10.52, "O": 37.85, "N": 23.2}, "method": "A learned potential (a NEP fitted to r²SCAN) cooled 16 melts of about 400 atoms from 4044 K at 7 K/ps in LAMMPS. Anions were kept from pairing in the melts, and any percentage of N in the name is of the anions. The densities and neighbours are the potential's, at 300 K, over the 16 that stayed amorphous. The mean coordination counts the anions around a cation, which lie within 3.2 Å of La and 2.1 Å of Si, or 0.1 Å more for nitrogen. The neighbours are counted in the same way. The rest are means over small cells, which the potential quenched faster. r²SCAN in the DFT code relaxed the atoms without spin, in a cell whose volume the potential had set, and HSE06 was run on the result. A gap lies between a cell's highest filled and lowest empty levels at Γ, so tail and defect states count. The formation energy is from the elements' crystals and O₂ and N₂ molecules, with no correction. The quench is many orders of magnitude faster than any real melt's, and the glass has no hydrogen or pores, so a deposited film may be denser or lighter. This composition may crystallise, unmix or lose nitrogen when it is really melted.", "check_against_measurements": {"summary": "This method's density was compared with 56 measurements on bulk silicate, aluminate and oxynitride glasses, of which 23 were new after the potential's last refit. It was 4% low on average and 11% low at worst, in the only glass with Ta, and a change between two glasses was off by 3.7% (root mean square). Only one glass had Ti, and every one with nitrogen also had Mg, Sr, Sc, Y or La. The number density is the same quantity over the known mean mass, so it has the same errors. No deposited film was compared, and nor was any gap, formation energy or coordination number.", "properties": {"density": {"bar": "met", "least_change_taken_as_resolved": "8%"}, "number density": {"bar": "met", "least_change_taken_as_resolved": "8%"}}}, "density_g_per_cm3": {"mean": 3.902, "standard_error": 0.006}, "atoms_per_nm3": {"mean": 73.642, "standard_error": 0.115}, "mean_coordination": {"mean": 4.851, "standard_error": 0.009}, "formation_energy_ev_per_atom": {"mean": -2.384, "standard_error": 0.01}, "r2scan_gap_ev": {"mean": 3.249, "standard_error": 0.128}, "hse06_gap_ev": {"mean": 4.305, "standard_error": 0.147}, "each_glass_density_g_per_cm3": [3.931, 3.867, 3.882, 3.89, 3.918, 3.907, 3.886, 3.908, 3.881, 3.892, 3.874, 3.882, 3.933, 3.918, 3.947, 3.914], "neighbours": {"La": {"O": {"number": 4.92, "distance_angstrom": 2.59}, "N": {"number": 2.22, "distance_angstrom": 2.703}}, "Si": {"O": {"number": 2.017, "distance_angstrom": 1.654}, "N": {"number": 1.986, "distance_angstrom": 1.726}}}, "small_cells": {"asked": 6, "relaxed": 6, "with_hse06": 6, "whose_relaxation_ended_early": 0, "with_crystalline_order": 0}, "run_times": ["a learned potential's quench at 7 K/ps in LAMMPS, 4 melts to a run, 4 runs (398 to 403 atoms): 3,408 to 3,548 s each on 4 vCPUs (Intel Xeon).", "a learned potential's quench of 6 small cells in LAMMPS (82 atoms): 310 s on 4 vCPUs (AMD EPYC).", "r²SCAN relaxation, 6 runs (77 to 82 atoms): 46 to 89 s each on 16 vCPUs (AMD EPYC).", "r²SCAN single point, 6 runs (77 to 82 atoms): 6 to 20 s each on 16 vCPUs (AMD EPYC).", "HSE06 single point, 6 runs (77 to 82 atoms): 14 to 23 s each on 16 vCPUs (AMD EPYC, Intel Xeon)."]}